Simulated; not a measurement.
{"formula": "C7H4N2F2", "space_group": "P-1", "property": "band gap under pressure", "method": {"name": "r²SCAN+rVV10, from cells of slightly less and more volume with the shape and atoms relaxed, at 0 K", "program": "dft", "known_error": "In our tests of r²SCAN on nine mostly stiff crystals without moments, the gap's dE/d ln V was on average 1.0 eV from the measured one and its dE/dP 7 meV per GPa, though a soft crystal's error per GPa can be many times that."}, "notes": ["Its molecules, chains or layers are only weakly bound to one another, so the modulus, and any slope per GPa, is rough.", "The remaining notes are on the crystal's structure and ground state.", "In a crystal of molecules, the gap in r²SCAN+rVV10 was typically 35 to 45% narrower than by G₀W₀ in our tests."], "structure": {"cell": {"a": 3.879, "b": 6.536, "c": 12.813, "alpha": 103.44, "beta": 96.57, "gamma": 92.96}, "sites": [["C", "2i", -0.005, 0.3705, 0.178], ["C", "2i", 0.0673, 0.6384, 0.3423], ["C", "2i", 0.1168, 0.2311, 0.7124], ["C", "2i", 0.1236, 0.4347, 0.2872], ["C", "2i", 0.2038, 0.7143, 0.4536], ["C", "2i", 0.236, 0.3143, 0.8211], ["C", "2i", 0.4362, 0.1889, 0.8887], ["H", "2i", 0.0374, 0.2152, 0.1317], ["H", "2i", 0.1654, 0.0727, 0.6716], ["H", "2i", 0.2666, 0.3312, 0.3279], ["H", "2i", 0.3381, 0.7204, 0.0594], ["N", "2i", 0.1826, 0.508, 0.8755], ["N", "2i", 0.3203, 0.7754, 0.5434], ["F", "2i", 0.2225, 0.1224, 0.9549], ["F", "2i", 0.4639, 0.9892, 0.1762]], "relaxed_in": "r²SCAN+rVV10", "starting_structure": "a measured one from the Crystallography Open Database"}, "values": {"gap_slope_with_pressure_meV_per_GPa": -102, "gap_slope_with_log_volume_eV": 1.29, "least_direct_gap_slope_with_log_volume_eV": 1.33, "hydrostatic_bulk_modulus_GPa": 12.6}, "ground_state": {"method": "r²SCAN+rVV10", "program": "dft", "energy_above_hull_meV_per_atom": 361, "band_gap_eV": 3.43, "magnetic_order": "none"}, "notes_on_the_results": {"notes": ["With 2% less and more volume (steps of 0.02 in ln V), and the shape and atoms relaxed, the pressure changes by +0.27 and −0.23 GPa, which is a bulk modulus of 12.6 GPa. Each 1% of volume changes a by 0.53%, b by 0.18% and c by 0.29%, and the angles too.", "The r²SCAN+rVV10 gap changes by −26 meV when squeezed and by +25 meV when stretched, so dE/d ln V is 1.29 eV and dE/dP is −102.0 meV per GPa.", "The least direct gap changes by −27 meV when squeezed and by +26 meV when stretched, so its dE/d ln V is 1.33 eV and its dE/dP is −105.8 meV per GPa.", "The remaining notes are on the crystal's structure and ground state.", "Its volume ends 8% smaller than in the measured structure from which it began. The calculation leaves out thermal and zero-point expansion."]}, "run_times": {"this_property": ["r²SCAN+rVV10 relaxation in a fixed cell, 11 runs (30 atoms, 150 k-points): from 8 s (1 step) to 88 s (9 steps) on 16 vCPUs, summing to 6.3 min.", "r²SCAN+rVV10 single point with band energies, 3 runs (30 atoms): from 8 s (30 k-points, bands at 62 k-points) to 14 s (36 k-points, bands at 38 k-points) on 16 vCPUs, summing to 33 s.", "Together these used 1.8 vCPU-hours."]}}